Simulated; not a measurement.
{"formula": "GaCr2VO6", "space_group": "R3", "property": "refractive index and optical absorption", "method": {"name": "r²SCAN+U by independent particles, moved to HSE06's gap, without excitons, local fields, phonons or spin–orbit coupling", "program": "dft", "known_error": "We have no test on magnets, and in our tests on 54 other crystals with direct gaps over 1.2 eV, it missed the refractive index measured below the gap by 3% on average."}, "notes": ["In a magnet one shift for all transitions is crude, and those within an ion's own shell, which colour many such crystals, are missing.", "The onsets share the error of HSE06's gap. In our tests on 44 magnetic insulators of 3d metals, HSE06 missed the measured gap, mostly an edge of absorption, by 0.7 eV on average, and was usually too wide.", "The remaining notes are on the crystal's structure and ground state.", "In our tests on oxides, the gap in r²SCAN with a U missed measured ones by 0.5 eV on average, and was about as often too wide as too narrow.", "r²SCAN+U can choose the wrong magnetic order, or give one to a crystal that really has none."], "values": {"refractive_index_at_long_wavelengths": 2.17, "electronic_permittivity": 4.72, "refractive_index_at_589_nm": 2.24, "refractive_index_at_589_nm_by_polarisation": {"across c": 2.25, "along c": 2.23}, "birefringence_at_long_wavelengths": 0.02, "birefringence_at_589_nm": 0.023, "abbe_number": 22, "onset_of_direct_absorption_at_1_per_μm_eV": 3.11, "onset_above_band_gap_eV": 0.04, "onset_of_direct_absorption_at_10_per_μm_eV": 3.96, "direct_absorption_at_589_nm_per_μm": 0, "efficiency_of_an_ideal_solar_cell_0.5_μm_thick_by_direct_absorption_percent": 1.5}, "structure": {"cell": {"a": 4.999, "c": 13.633}, "sites": [["Ga", "3a", 0, 0, 0], ["Cr", "3a", 0, 0, 0.2025], ["Cr", "3a", 0, 0, 0.7049], ["V", "3a", 0, 0, 0.5035], ["O", "9b", 0.0006, 0.3063, 0.6069], ["O", "9b", 0.0331, 0.672, 0.7725]], "relaxed_in": "r²SCAN+U (U = 1 eV on Cr and 1 eV on V)", "starting_structure": "a calculated one from the Alexandria database"}, "ground_state": {"method": "r²SCAN+U", "program": "dft", "energy_above_hull_meV_per_atom": 21, "magnetic_order": "antiferromagnetic"}, "notes_on_the_results": {"notes": ["Every transition is moved up by 1.48 eV, which makes the least direct gap 3.11 eV, as in HSE06. The band gap in HSE06 is 3.07 eV, and without phonons nothing is absorbed between the two.", "The transition across r²SCAN+U's least direct gap is forbidden or nearly so: its Kane energy 2|p|²/m is under 0.01 eV. No transition at that point up to 3.0 eV higher has a mean Kane energy of 1 eV.", "Some polarisation reaches 1 per μm at 3.11 eV, and at 3.25 eV all of them do, a spread of 0.14 eV. By axis, it is first reached at 3.11 eV across c and 3.25 eV along c.", "Up to 10 eV, the mean ε₂, smoothed, has peaks of 0.38 at 3.2 eV, 1.8 at 4.1 eV, 1.8 at 4.6 eV and 7.0 at 8.2 eV.", "Sunlight (AM1.5G) offers 1.5 mA/cm² above the band gap of 3.07 eV, of which a film 500 nm thick on a mirror, with no reflection at its front, absorbs 0.6. With only the radiative loss of a perfect absorber with that gap, a film's efficiency would be 1.5%."]}, "run_times": {"this_property": ["HSE06 single point with band energies (20 atoms, 49 k-points, bands at 8 k-points, spin-polarised): 93 s on 16 vCPUs (AMD EPYC).", "r²SCAN+U single point with independent-particle optics, 2 runs (20 atoms, 256 k-points, spin-polarised): 37 s (1 k-point for the optics, 57 empty bands) and 29 min (79 empty bands) on 16 vCPUs (AMD EPYC).", "Together these used 8.4 vCPU-hours."]}}